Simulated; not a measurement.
{"material": "amorphous Sb₃₆Te₃₄Se₃₀", "nominal_atomic_percent": {"Sb": 36.0, "Se": 30.0, "Te": 34.0}, "how_its_cells_were_made": "A learned potential (a NEP) cooled 6 melts of about 100 atoms (starting temperature 1200 K) at 0.7 to 2.1 K/ps, under 0.3 GPa, and another, PET-MAD, annealed them. VASP, in r²SCAN+rVV10 without spin, then relaxed each glass's atoms and volume at 0 K. The melts were cooled under a load, which was chosen to bring six trial glasses near their measured densities. So fast a quench leaves more disorder than a real glass has, and the composition may really crystallise or unmix.", "cell": "Number 5 of 6. One cell's values scatter about the glass's.", "atoms_in_the_cell": {"Sb": 36, "Se": 30, "Te": 34}, "structure": {"method": "A learned potential's quench, last relaxed in r²SCAN+rVV10 by our DFT code.", "cubic_cell_side_angstrom": 14.848, "positions_angstrom": {"Sb": [[13.27, 0.48, 0.51], [8.75, 4.45, 1.81], [5.25, 8.76, 2.9], [11.84, 7.91, 0.87], [1.51, 4.8, 13.99], [1.68, 8.45, 5.49], [14.12, 11.9, 2.29], [4.21, 13.33, 0.43], [10.96, 5.63, 8.7], [4.02, 0.63, 4.62], [12.33, 3.95, 1.15], [0.29, 13.44, 12.16], [3.62, 4.95, 5.86], [12.64, 11.79, 6.22], [8.76, 12.38, 7.71], [9.21, 0.28, 11.71], [13.61, 3.62, 11.11], [12.43, 8.35, 6.42], [6.09, 0.15, 8.31], [7.3, 6.84, 8.25], [1.75, 12.55, 7.24], [11.62, 12.29, 10.36], [0.64, 4.19, 3.13], [4.59, 4.21, 1.89], [5.32, 11.58, 5.79], [14.35, 1.5, 8.3], [7.62, 10.13, 10.78], [4.09, 9.37, 8.75], [11.28, 0.6, 6.05], [4.3, 7.02, 11.96], [14.56, 5.29, 7.28], [8.84, 9.74, 3.91], [1.0, 8.83, 0.06], [7.67, 3.58, 11.02], [3.83, 13.78, 11.6], [10.6, 12.48, 14.63]], "Se": [[10.18, 7.02, 6.59], [1.94, 6.72, 7.5], [1.71, 14.73, 10.4], [0.82, 3.55, 9.5], [6.78, 9.58, 8.33], [10.17, 2.58, 0.73], [4.0, 12.03, 8.56], [5.03, 6.32, 9.3], [6.08, 11.22, 3.25], [2.38, 11.85, 12.6], [12.92, 13.57, 8.04], [7.65, 12.65, 10.31], [11.93, 14.13, 13.09], [11.03, 5.55, 2.76], [13.18, 7.07, 8.95], [2.97, 6.16, 3.71], [3.0, 12.4, 4.93], [6.7, 1.18, 11.33], [13.05, 1.07, 10.5], [0.45, 13.7, 0.82], [10.55, 10.64, 8.55], [9.4, 1.68, 4.52], [3.43, 0.42, 13.76], [13.9, 6.7, 5.05], [9.91, 2.82, 12.02], [14.74, 2.79, 13.27], [14.31, 7.15, 1.41], [4.3, 8.88, 6.03], [0.77, 10.09, 7.44], [12.46, 2.93, 7.17]], "Te": [[5.69, 2.87, 7.88], [6.49, 14.38, 5.52], [6.24, 4.83, 13.34], [1.82, 10.38, 2.28], [13.45, 2.11, 3.22], [6.37, 8.81, 0.32], [1.82, 8.25, 11.16], [9.06, 6.89, 10.48], [8.43, 3.78, 7.88], [5.92, 0.03, 2.11], [14.19, 11.22, 10.68], [4.94, 10.04, 11.7], [14.45, 13.37, 4.71], [14.83, 6.46, 12.16], [5.53, 3.14, 4.34], [11.7, 9.36, 3.69], [11.51, 13.94, 2.17], [7.45, 7.22, 3.98], [8.82, 10.01, 1.08], [3.56, 4.06, 12.12], [10.58, 10.19, 12.37], [6.3, 2.37, 0.43], [8.34, 14.43, 14.39], [6.42, 12.56, 13.58], [12.79, 10.23, 14.07], [3.33, 0.87, 7.53], [1.44, 3.08, 5.6], [3.4, 7.28, 0.09], [9.62, 4.07, 5.29], [9.46, 0.22, 8.3], [2.34, 2.53, 1.57], [8.77, 6.29, 14.39], [10.18, 12.79, 5.08], [11.39, 5.91, 13.51]]}}, "density": {"method": "The volume that VASP's r²SCAN+rVV10 gave after the learned potential's quench.", "known_error": "It was about 4% under the measured density in 32 chalcogenide glasses and films.", "g_per_cm3": 5.63}, "thermal_conductivity": {"method": "Calculated by the harmonic theory of Allen and Feldman, in r²SCAN+rVV10 without spin, by our plane-wave PAW DFT code. That relaxed the cell's atoms again at its volume, to 0.003 eV/Å, and found its force constants by perturbation theory, at 300 eV and Γ. They were interpolated to 4×4×4 wavevectors, with the long-ranged forces of the Born charges. A mode's diffusivity sums its couplings to the others by the heat flux, and we gave that sum's delta function a Gaussian's standard deviation of 0.3 meV, which is four spacings of the lower half of the modes. The modes have Bose–Einstein statistics, and the structure is frozen at every temperature. Anharmonicity, the long free paths of sound waves, any electrons' heat and a film's interfaces are left out.", "known_error": "It usually reads low, and it failed its check on changes. For about 35 chalcogenide glasses and films at room temperature, it gave a median of about 0.75 of the measured value, and 0.6 to 1.15 for eight in ten. Most bulk selenides read about 0.7, as did Ge₂Sb₂Te₅, the best-measured film, while one laboratory's films and two Te-rich glasses mostly read high. It followed the changes among bulk Ge–Ga–Se glasses, but among like tellurides it did worse than assuming none. Other temperatures are unchecked, and many such glasses soften or crystallise below 600 K.", "cautions": ["Some of these results are doubtful; see the notes after them."], "at_300_k_w_per_m_k": 0.175, "along_x_y_and_z_at_300_k_w_per_m_k": [0.175, 0.172, 0.179], "by_temperature_w_per_m_k": {"100 K": 0.162, "150 K": 0.17, "200 K": 0.173, "250 K": 0.174, "300 K": 0.175, "400 K": 0.176, "500 K": 0.177, "600 K": 0.177}, "notes_on_the_results": {"cautions": ["In this cell, some interpolated modes away from Γ are imaginary, and are left out."]}}, "dielectric_response": {"method": "Perturbation theory in r²SCAN+rVV10 by our DFT code, on one shifted k-point, with the ions' part from the harmonic modes at Γ. One soft mode can dominate that part in a cell.", "known_error": "These weren't checked against measurements, and defect levels in a quenched cell's gap can inflate them. In 99 chalcogenide cells the electronic constant was a median 6% above that of a method in VASP, and the static one 9%. In this cell, the program warned that the k-points may be too few for this response.", "electronic_dielectric_constant": 15.3, "static_dielectric_constant": 53.5, "mean_born_charges_e": {"Sb": 3.6, "Se": -2.61, "Te": -1.51}}, "notes_on_the_results": {"remarks": ["2 of the 6 melts showed Bragg peaks at first, and ended amorphous only when cooled again, faster."]}, "run_times": ["r²SCAN+rVV10 relaxation, perturbation theory with a field and Allen–Feldman sums in our DFT code (100 atoms): 3,285 s on 16 vCPUs (AMD EPYC)."]}